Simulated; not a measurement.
{"fragment": "Hf(N(CH3)2)3(NH3)Cp", "formula": "HfC11H26N4", "abbreviations": {"Cp": "cyclopentadienyl, C5H5"}, "face": "HfN(100)", "about": "Part of a network of reactions for the thermal atomic layer deposition of HfN on itself. The slab was cut from the crystal at rev-vdW-DF2's lattice (a = 4.529 Å), and is 6.9 Å thick, with its lowest 50% of atoms held and Hf and N outermost. In rev-vdW-DF2 it had the lowest surface energy of 6 endings with the film's own formula, of 6 low-index faces that aren't polar, each in its smallest cell. In rev-vdW-DF2's tests of this slab with Cl, CO and an adatom, a finer k-mesh than the energies' moved an energy of adsorption by up to 0.02 eV (1.1%), a wider cell (where the site was the same) by 0.01 eV (0.6%), and more held layers by 0.07 eV (3.0%), where the percentages are of those energies' mean size. Its low work function can bring the program's warning of density in the vacuum, but 7.5 Å more vacuum moved the energies of NH₃, NH₂ and Br by at most 0.001 eV (0.1% of their binding). Vibrations are taken on a rigid slab, so by the reduced mass the stretch of a bond to one of its N, other than H's, can be a quarter or more too low.", "method": "Plane-wave PAW DFT. rev-vdW-DF2 made the structures and vibrations, from starts that learned potentials proposed, and r²SCAN+rVV10, optB88-vdW and RPBE are single points on those structures. optB88-vdW is close kin to rev-vdW-DF2, so their agreement shows little, and RPBE has no dispersion, so it binds large fragments too weakly. A star marks what is adsorbed. Each fragment is alone in its cell on a clean face, where a film that grows is crowded and rough. Energies are electronic, with no zero-point energy unless they say so. The slab is Hf60N60, with its lowest 60 atoms held, in a cell of 1.54 nm² by 27.5 Å, with a dipole correction. Its k-mesh is 2×2 shifted for structures and 3×3 shifted for energies, which are extrapolated from a Gaussian smearing of 0.2 eV. Each energy had a search for lower electronic states. rev-vdW-DF2's also tested for a magnet, and the other methods have spin only where it found one. Free molecules and solids were relaxed in rev-vdW-DF2 too, in cells and meshes of their own, and each method has one cutoff for them and the slab. Atoms count as bonded within 1.22 times the sum of their covalent radii plus 0.1 Å, and hollows of different stacking aren't told apart. Wavenumbers are with the slab held still, so by the reduced mass the stretch of a bond to one of its atoms is too low, by up to about half where that atom is much the lighter.", "search": "The learned potential PET-MAD relaxed 112 starts, which were made by docking it at random sites. It then tried 96 changes to the lowest. Another learned potential relaxed 144 more starts. DFT relaxed 3 of the proposed structures.", "known_errors": ["Against 9 binding energies of H, O and small molecules on Ru, Rh and Ir, derived from measurements, the mean absolute error was 0.33 eV (29% of the mean size) in rev-vdW-DF2, 0.49 (43%) in r²SCAN+rVV10, 0.33 (29%) in optB88-vdW and 0.29 (25%) in RPBE. In rev-vdW-DF2, all of them were too strong. RPBE's error is mostly that of NH₃ and two alkanes, which it binds too weakly or not at all. In rev-vdW-DF2, 7 differences between them of over 0.2 eV (0.61 on average) were 25% off, and 100% had the right sign. So rev-vdW-DF2 missed our pass mark (0.2 eV and 25%, with differences under 50% off and 85% right in sign). Trends between faces are barely tested. No measured case had a halogen, a precursor or a large ligand, or was on Mo or a compound.", "In all 26 whole reactions that were checked against tabulated enthalpies (of metal halides, carbonyls and RuO₄), all four methods put the way from the gaseous precursor to the film too far uphill, by a mean 1.6 to 1.9 eV a molecule (47% to 57% of the mean size). Their spread doesn't show this error, and how it's shared among the steps is unknown.", "A random 75 early fragments were searched again, about three times as hard and from another seed. In rev-vdW-DF2 that found a state over 0.1 eV lower (3% of a mean formation energy) in 6 of them, by at most 0.8 eV. The larger ones among them had had about 50 to 65 starts on PET-MAD, where later ones have 112."], "first_starts_that_became_something_else_on_PET-MAD": {"Hf(N(CH3)2)3(Cp)* + NH3*": 18, "Hf(N(CH3)2)2(NH3)(Cp)* + N(CH3)2*": 12, "Hf(N(CH3)2)2(Cp)* + N(CH3)2* + NH3*": 1, "Hf([CH]1[CH][CH]2[CH][CH]12)(N(CH3)2)3(NH3)*": 1}, "formation_energy_eV": {"reaction": "Hf(solid) + 11 CH4(g) + 4 NH3(g) → Hf(N(CH3)2)3(NH3)(Cp)* + 15 H2(g)", "rev-vdW-DF2": 6.19, "r²SCAN+rVV10": 6.76, "optB88-vdW": 5.51, "RPBE": 12.05, "range": "6.54 eV, 86% of their mean size (1.25 eV without RPBE)", "signs": "agree"}, "in_rev-vdW-DF2": {"bonded": "Hf to 4 Hf and 1 N; N to 1 Hf (×3)", "bonds_to_the_slab_Å": {"Hf1–N(s)": [2.26], "Hf1–Hf(s)": [3.15, 3.28, 3.3, 3.54], "N6–Hf(s)": [2.3], "N15–Hf(s)": [2.3], "N24–Hf(s)": [2.29]}, "own_bonds_Å": {"Hf1–N6": 2.34, "C2–N6": 1.48, "N6–C7": 1.47, "Hf1–N15": 2.38, "C11–N15": 1.48, "N15–C16": 1.47, "Hf1–N24": 2.42, "C20–N24": 1.47, "N24–C25": 1.48, "Hf1–C29": 2.66, "Hf1–C31": 2.69, "C29–C31": 1.43, "C31–C33": 1.42, "C33–C35": 1.41, "C29–C37": 1.42, "C35–C37": 1.41, "Hf1–N39": 2.35}, "bader_charge_e": -0.74, "bader_charges_e": {"Hf1": 2.05, "C2": 0.28, "N6": -1.2, "C7": 0.29, "C11": 0.3, "N15": -1.2, "C16": 0.31, "C20": 0.31, "N24": -1.2, "C25": 0.3, "C29": -0.21, "C31": -0.2, "C33": -0.1, "C35": -0.09, "C37": -0.09, "N39": -1.14}, "work_function_eV": {"clean": 2.87, "with_it": 3.19}, "d_band_centre_of_the_bonded_atoms_when_clean_eV": 1.44, "largest_move_of_a_slab_atom_Å": 0.17, "wavenumbers_cm-1": "45 50 69 73 75 83 105 111 115 126 130 145 147 159 175 187 192 202 223 228 244 253 256 260 264 269 279 296 311 335 343 351 392 404 435 449 463 505 530 551 586 600 606 614 672 706 719 783 820 838 853 889 891 899 995 1001 1003 1004 1009 1045 1052 1055 1058 1060 1070 1076 1079 1105 1109 1110 1122 1177 1180 1186 1241 1246 1343 1349 1355 1360 1361 1381 1389 1392 1407 1415 1418 1424 1427 1429 1436 1438 1442 1450 1451 1453 1469 1481 1559 1573 2737 2737 2770 2806 2858 2865 2877 2883 2895 2896 2921 2925 3003 3007 3023 3041 3072 3096 3107 3110 3119 3121 3139 3153 3364 3447", "poses_and_their_eV_above_it_on_the_structures_mesh": [["Hf to 4 Hf and 1 N; N to 1 Hf (×3)", 0.0], ["Hf to 4 Hf and 1 N; N to 1 Hf (×3); C to 1 Hf", 0.1]], "structure_Å": "Hf1 0.00 0.00 2.39; C2 -2.13 2.61 2.72; H3 -2.11 2.72 3.82; H4 -1.34 3.24 2.29; H5 -3.11 3.02 2.39; N6 -2.00 1.21 2.29; C7 -3.24 0.59 2.79; H8 -3.33 0.67 3.89; H9 -4.13 1.14 2.38; H10 -3.32 -0.45 2.49; C11 1.24 3.10 2.90; H12 0.28 3.48 2.55; H13 1.21 3.06 4.01; H14 2.02 3.84 2.62; N15 1.57 1.78 2.31; C16 2.94 1.54 2.79; H17 3.38 0.63 2.34; H18 2.99 1.48 3.89; H19 3.61 2.39 2.50; C20 0.06 -3.33 2.78; H21 -0.34 -4.34 2.48; H22 1.06 -3.25 2.34; H23 0.12 -3.36 3.89; N24 -0.84 -2.27 2.31; C25 -2.15 -2.64 2.89; H26 -2.36 -3.71 2.69; H27 -2.97 -2.07 2.45; H28 -2.18 -2.50 3.99; C29 -0.80 -0.35 4.91; H30 -1.81 -0.51 4.56; C31 -0.11 0.91 4.92; H32 -0.51 1.86 4.57; C33 1.01 0.77 5.78; H34 1.72 1.56 6.03; C35 1.02 -0.54 6.30; H36 1.75 -0.95 6.99; C37 -0.09 -1.23 5.76; H38 -0.37 -2.26 5.99; N39 1.83 -1.05 3.41; H40 1.97 -0.48 4.27; H41 2.74 -1.15 2.96; H42 1.57 -1.97 3.77; Hf(s) -0.98 -2.09 0.03; Hf(s) 2.15 -1.32 -0.09; Hf(s) -1.77 1.04 0.01; Hf(s) 1.36 1.81 0.02; N(s) 0.19 -0.14 0.15"}, "doubts": ["Some of these results are doubtful; see the notes after them."], "notes_on_the_results": {"doubts": ["In DFT 1 of its 3 starts didn't stay whole, and the lowest of those became Hf(N(CH3)2)2(Cp)* + N(CH3)2* + NH3*, so this minimum may be a high and short-lived one, whose energy is no guide to how strongly the face binds it."]}, "run_times": ["a search for a fragment's poses with the learned potential PET-MAD (162 atoms): 2,014 s on 16 vCPUs (AMD EPYC).", "relaxations with a learned potential, and not DFT (162 atoms): 41 s on one shared H100.", "rev-vdW-DF2 relaxation of a slab, 4 runs (120 to 162 atoms): 125 to 2,407 s each on 16 vCPUs (AMD EPYC, Intel Xeon).", "a run of the DFT code that needed more memory, 3 runs (120 to 162 atoms): 304 to 521 s each on 16 vCPUs (AMD EPYC, Intel Xeon).", "rev-vdW-DF2 single point on a slab, with a search for lower electronic states, 3 runs (120 to 162 atoms): 584 to 1,102 s each on 32 vCPUs (AMD EPYC, Intel Xeon).", "r²SCAN+rVV10 single point on a slab, with a search for lower electronic states, 2 runs (120 to 162 atoms): 685 to 994 s each on 16 vCPUs (AMD EPYC, Intel Xeon).", "optB88-vdW single point on a slab, with a search for lower electronic states, 2 runs (120 to 162 atoms): 195 to 323 s each on 16 vCPUs (Intel Xeon).", "RPBE single point on a slab, with a search for lower electronic states, 2 runs (120 to 162 atoms): 226 to 269 s each on 16 vCPUs (AMD EPYC, Intel Xeon).", "rev-vdW-DF2 single point on a slab, with a search for lower electronic states (120 atoms): 122 s on 16 vCPUs (AMD EPYC).", "rev-vdW-DF2 force constants of an adsorbate by finite differences in the DFT code, 7 runs (162 atoms): 1,893 to 4,903 s each on 16 vCPUs (Intel Xeon)."]}